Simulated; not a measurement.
{"material": "amorphous Sr₀.₈Al₀.₂O₁.₁ on Si₃Ge", "family": "amorphous insulators on silicon, germanium and other cubic channels", "design": {"channel": "Si3Ge", "host": "Sr", "guest": "Al", "share": 0.2, "nitrogen": 0}, "what": "one periodic stack of amorphous Sr₀.₈Al₀.₂O₁.₁ and Si₃Ge(001), with two interfaces", "formula": "Al12Sr48Ge24O82Si64", "method": "A stack is periodic, with two abrupt interfaces on Si₃Ge(001), and has no native oxide, interlayer, hydrogen or fixed charge. The insulator has just enough extra anions to take the electrons of the faces' cut bonds. The channel is an unstrained, ordered cell of eight atoms, and not a random alloy. The insulator was melted and quenched between the faces by the learned potential PET-MAD, with every mass set to 25 u, under restraints that keep the channel whole, its back bonds free of anions, the anions apart and the film unpolarised. Then r²SCAN relaxed it for up to about eight steps at one k-point, with the channel's inner planes held, and lined up the two sides by the potentials at their atoms. The insulator's edges are medians over 6 cells of the glass alone, which PET-MAD quenched and r²SCAN relaxed. They are from PBE0 with 1/ε∞ of exact exchange, in one snapshot of PET-MAD's zero-point and 300 K vibrations. The channel's edges are HSE06's at r²SCAN's lattice, with the valence edge raised as spin–orbit coupling raises r²SCAN's. The code is our DFT code, but for the channel's lattice and spin–orbit shift and the glass's ε∞, which are VASP's.", "check_against_measurements": {"summary": "This method failed its check, against internal photoemission from one group on 12 channels and photoemission from seven groups on silicon. Between channels, a change in the insulator's conduction edge over the channel's valence edge was 0.68 eV off (root mean square), where 0.5 was allowed and predicting no change gives 0.70. A change of insulator was 0.69 eV off for electrons, against 0.64, and 0.87 for holes, against 0.92. Without silica, both were about twice as far off as predicting no change. Against internal photoemission, the conduction edges of insulators other than silica lay 0.5 eV too low on silicon, on average, and 0.5 eV too high on germanium. Barriers for holes were 0.7 eV too high on average, and Al₂O₃'s and HfO₂'s on silicon 0.9 to 2.3 eV too high. Nine of the alloy channels weren't compared, SiGe among them. The channel's gap, which the barrier for electrons subtracts, is unchecked, as are the density, the permittivity and the bonds.", "properties": {}}, "caveats": ["The potential feels no long-range field, and it sets where the ions near the interface end up, and so the interface's dipole. Melting eight pairs again in r²SCAN moved their mean barriers by up to 0.7 eV, and the standard errors leave that out.", "A stack has a gap if r²SCAN gives it over 0.3 eV at its one k-point. The others are averaged in, and the mean is unsound if they are the majority.", "By our own rule, a cell is partly crystallised if its cations' strongest Bragg peak is over half a perfect crystal's. Glassy ones have 0.15 to 0.4 of it, and some lie between.", "The hybrid's gaps of these glasses can miss those of real films by about 2 eV either way. Silica's is 9.9 eV against a measured 8.9 (Afanas'ev and Stesmans, 2000)."], "this_stack": {"electron_barrier_ev": 1.195, "hole_barrier_ev": 2.862, "r2scan_gap_at_one_k_point_ev": 1.19}, "mean_of_all_stacks": {"electron_barrier_ev": 1.481, "hole_barrier_ev": 2.576, "percent_with_a_gap": 100.0}, "partly_crystallised": false, "strongest_bragg_peak_of_the_cations": 0.164, "mean_atom_of_the_channel_faces": {"bonds_to_insulator_anions": 2.062, "bonds_to_insulator_cations": 0.0, "bonds_along_the_face": 0.0, "share_with_under_four_bonds": 0.0}, "largest_force_left_ev_angstrom": 0.142, "quench_ps": 13.8, "structure_from_learned_potential": {"lattice_angstrom": [[10.99, 0.0, 0.0], [0.0, 10.99, 0.0], [0.0, 0.0, 35.51]], "sites_fractional": [["Si", 0.0233, 0.0218, 0.39], ["Si", 0.2397, 0.2296, 0.3857], ["Si", 0.0176, 0.5256, 0.3914], ["Si", 0.226, 0.7422, 0.3869], ["Si", 0.5156, 0.0157, 0.385], ["Si", 0.7276, 0.2222, 0.3876], ["Si", 0.5159, 0.5336, 0.3933], ["Si", 0.7346, 0.7313, 0.393], ["Ge", 0.1215, 0.3765, 0.3521], ["Si", 0.3776, 0.1255, 0.3467], ["Ge", 0.1159, 0.8768, 0.3481], ["Si", 0.3786, 0.6347, 0.3513], ["Ge", 0.6179, 0.3781, 0.354], ["Si", 0.8781, 0.1258, 0.3504], ["Ge", 0.6279, 0.8688, 0.3506], ["Si", 0.8744, 0.6275, 0.3521], ["Si", 0.999, 0.2514, 0.3108], ["Ge", 0.2504, 0.9985, 0.3089], ["Si", 0.994, 0.7481, 0.31], ["Ge", 0.2533, 0.5023, 0.3116], ["Si", 0.5007, 0.2541, 0.3101], ["Ge", 0.7537, 0.9987, 0.3105], ["Si", 0.5001, 0.7511, 0.3101], ["Ge", 0.7503, 0.4988, 0.312], ["Si", 0.1236, 0.1264, 0.2708], ["Si", 0.3764, 0.3736, 0.2708], ["Si", 0.1236, 0.6264, 0.2708], ["Si", 0.3764, 0.8736, 0.2708], ["Si", 0.6236, 0.1264, 0.2708], ["Si", 0.8764, 0.3736, 0.2708], ["Si", 0.6236, 0.6264, 0.2708], ["Si", 0.8764, 0.8736, 0.2708], ["Si", 0.9986, 0.0014, 0.233], ["Si", 0.2514, 0.2486, 0.233], ["Si", 0.9986, 0.5014, 0.233], ["Si", 0.2514, 0.7486, 0.233], ["Si", 0.4986, 0.0014, 0.233], ["Si", 0.7514, 0.2486, 0.233], ["Si", 0.4986, 0.5014, 0.233], ["Si", 0.7514, 0.7486, 0.233], ["Ge", 0.1236, 0.3736, 0.1943], ["Si", 0.3764, 0.1264, 0.1943], ["Ge", 0.1236, 0.8736, 0.1943], ["Si", 0.3764, 0.6264, 0.1943], ["Ge", 0.6236, 0.3736, 0.1943], ["Si", 0.8764, 0.1264, 0.1943], ["Ge", 0.6236, 0.8736, 0.1943], ["Si", 0.8764, 0.6264, 0.1943], ["Si", 0.9986, 0.2486, 0.1547], ["Ge", 0.2514, 0.0014, 0.1547], ["Si", 0.9986, 0.7486, 0.1547], ["Ge", 0.2514, 0.5014, 0.1547], ["Si", 0.4986, 0.2486, 0.1547], ["Ge", 0.7514, 0.0014, 0.1547], ["Si", 0.4986, 0.7486, 0.1547], ["Ge", 0.7514, 0.5014, 0.1547], ["Si", 0.1236, 0.1264, 0.1161], ["Si", 0.3764, 0.3736, 0.1161], ["Si", 0.1236, 0.6264, 0.1161], ["Si", 0.3764, 0.8736, 0.1161], ["Si", 0.6236, 0.1264, 0.1161], ["Si", 0.8764, 0.3736, 0.1161], ["Si", 0.6236, 0.6264, 0.1161], ["Si", 0.8764, 0.8736, 0.1161], ["Si", 0.0031, 0.0018, 0.079], ["Si", 0.2516, 0.2472, 0.0753], ["Si", 0.0011, 0.4997, 0.0763], ["Si", 0.2565, 0.7421, 0.0786], ["Si", 0.4968, 0.0049, 0.078], ["Si", 0.7446, 0.2561, 0.0782], ["Si", 0.5061, 0.4963, 0.0776], ["Si", 0.7517, 0.746, 0.0781], ["Ge", 0.1184, 0.3691, 0.0338], ["Si", 0.3864, 0.1308, 0.0357], ["Ge", 0.128, 0.867, 0.0426], ["Si", 0.3867, 0.6233, 0.0389], ["Ge", 0.6092, 0.3608, 0.0347], ["Si", 0.8794, 0.1358, 0.0434], ["Ge", 0.6219, 0.8739, 0.0412], ["Si", 0.8788, 0.6274, 0.0383], ["Si", 0.9613, 0.2627, 0.9961], ["Ge", 0.2649, 0.9757, 0.0013], ["Si", 0.987, 0.772, 0.0026], ["Ge", 0.276, 0.4853, 0.9979], ["Si", 0.4743, 0.2468, 0.9807], ["Ge", 0.7702, 0.9937, 0.0066], ["Si", 0.4874, 0.7691, 0.0005], ["Ge", 0.7602, 0.4909, 0.9986], ["O", 0.6787, 0.0927, 0.8801], ["O", 0.081, 0.9562, 0.5774], ["O", 0.3761, 0.4666, 0.6386], ["O", 0.5815, 0.3035, 0.9546], ["Sr", 0.2514, 0.6534, 0.6345], ["Sr", 0.4492, 0.7326, 0.8401], ["O", 0.2371, 0.2542, 0.5709], ["O", 0.8651, 0.3696, 0.9826], ["O", 0.7953, 0.802, 0.9207], ["O", 0.1172, 0.3213, 0.5036], ["O", 0.3275, 0.5929, 0.8801], ["Sr", 0.0199, 0.1509, 0.5543], ["Sr", 0.1463, 0.2646, 0.7455], ["O", 0.5201, 0.2537, 0.6539], ["Sr", 0.7283, 0.1739, 0.6268], ["Sr", 0.2972, 0.5592, 0.7422], ["O", 0.4113, 0.9232, 0.8731], ["Sr", 0.7205, 0.2301, 0.824], ["Sr", 0.8574, 0.8212, 0.7682], ["Sr", 0.0322, 0.7415, 0.457], ["O", 0.363, 0.3518, 0.9809], ["O", 0.133, 0.6614, 0.7075], ["O", 0.671, 0.1881, 0.7541], ["O", 0.3078, 0.346, 0.8971], ["Sr", 0.571, 0.852, 0.5726], ["Sr", 0.5128, 0.4892, 0.922], ["Sr", 0.7641, 0.238, 0.9276], ["Al", 0.019, 0.8375, 0.8433], ["O", 0.0903, 0.9056, 0.8024], ["O", 0.6254, 0.1129, 0.397], ["O", 0.6956, 0.9331, 0.7303], ["O", 0.8454, 0.1283, 0.5087], ["Sr", 0.7016, 0.5451, 0.8358], ["Sr", 0.5208, 0.3106, 0.4701], ["O", 0.0835, 0.4689, 0.8969], ["O", 0.2463, 0.8075, 0.4271], ["O", 0.9911, 0.1897, 0.9575], ["Sr", 0.2133, 0.2141, 0.9454], ["O", 0.3662, 0.4018, 0.513], ["Sr", 0.1859, 0.3259, 0.6323], ["Sr", 0.2675, 0.981, 0.6102], ["Al", 0.9945, 0.0423, 0.8073], ["O", 0.647, 0.7835, 0.8039], ["O", 0.0027, 0.8958, 0.7117], ["O", 0.8176, 0.1247, 0.6905], ["O", 0.6962, 0.7562, 0.6214], ["O", 0.8753, 0.0546, 0.7746], ["O", 0.4461, 0.0454, 0.5724], ["O", 0.3588, 0.9224, 0.5029], ["Sr", 0.4875, 0.2015, 0.8849], ["O", 0.8038, 0.4181, 0.6417], ["Sr", 0.2708, 0.0405, 0.4502], ["Sr", 0.7694, 0.0163, 0.4538], ["Sr", 0.205, 0.8181, 0.5363], ["O", 0.8625, 0.4033, 0.8159], ["O", 0.9848, 0.3868, 0.7208], ["Al", 0.0833, 0.796, 0.6825], ["O", 0.0943, 0.1639, 0.8092], ["O", 0.9406, 0.7083, 0.5204], ["Al", 0.9159, 0.3884, 0.6072], ["O", 0.2245, 0.8565, 0.6677], ["Sr", 0.2884, 0.0567, 0.8225], ["Sr", 0.3864, 0.1095, 0.6907], ["Sr", 0.4473, 0.7759, 0.4601], ["O", 0.7386, 0.5562, 0.9516], ["O", 0.9205, 0.7192, 0.8298], ["Sr", 0.2583, 0.7878, 0.9236], ["Sr", 0.4609, 0.28, 0.5855], ["Al", 0.441, 0.0449, 0.5227], ["O", 0.6145, 0.3765, 0.8716], ["Sr", 0.7334, 0.8823, 0.8594], ["O", 0.9582, 0.2343, 0.6147], ["O", 0.8918, 0.8854, 0.9945], ["O", 0.1354, 0.1225, 0.3971], ["Sr", 0.8986, 0.3255, 0.477], ["Sr", 0.2372, 0.4674, 0.456], ["Sr", 0.0577, 0.5262, 0.5404], ["Sr", 0.0106, 0.0611, 0.6607], ["O", 0.558, 0.4731, 0.6999], ["O", 0.3034, 0.2634, 0.4251], ["Al", 0.2626, 0.2844, 0.5228], ["O", 0.7874, 0.7811, 0.4327], ["O", 0.2663, 0.5521, 0.9521], ["Sr", 0.593, 0.6468, 0.7474], ["Sr", 0.8979, 0.8234, 0.5817], ["Sr", 0.9654, 0.9536, 0.9317], ["Al", 0.7706, 0.0753, 0.7357], ["O", 0.521, 0.5023, 0.7915], ["O", 0.6133, 0.6669, 0.8884], ["O", 0.3928, 0.7562, 0.7644], ["O", 0.5934, 0.4697, 0.5722], ["O", 0.3403, 0.3345, 0.7096], ["Sr", 0.6287, 0.5537, 0.6322], ["Sr", 0.9591, 0.5532, 0.6758], ["Sr", 0.5484, 0.9627, 0.9313], ["O", 0.3382, 0.0541, 0.7537], ["Sr", 0.057, 0.3558, 0.8402], ["O", 0.671, 0.2394, 0.5611], ["Sr", 0.9574, 0.6381, 0.9086], ["O", 0.866, 0.4108, 0.5598], ["O", 0.2075, 0.1337, 0.6597], ["Sr", 0.7718, 0.3444, 0.7084], ["O", 0.7337, 0.0472, 0.9616], ["O", 0.7031, 0.4175, 0.499], ["O", 0.464, 0.9661, 0.4242], ["O", 0.5591, 0.732, 0.9618], ["O", 0.1909, 0.9941, 0.9571], ["O", 0.4535, 0.4984, 0.4327], ["Sr", 0.3704, 0.4233, 0.833], ["Al", 0.7185, 0.1028, 0.5384], ["Sr", 0.4307, 0.5859, 0.5413], ["O", 0.8154, 0.6451, 0.7259], ["O", 0.1321, 0.6262, 0.3988], ["O", 0.3556, 0.1663, 0.503], ["O", 0.0479, 0.7365, 0.9632], ["O", 0.981, 0.4993, 0.4349], ["O", 0.9332, 0.9802, 0.8499], ["O", 0.0461, 0.4863, 0.6122], ["Al", 0.4497, 0.3846, 0.6752], ["O", 0.7746, 0.2451, 0.4296], ["Al", 0.7084, 0.3914, 0.5478], ["O", 0.5722, 0.7244, 0.5138], ["Sr", 0.5307, 0.9452, 0.7728], ["O", 0.598, 0.0552, 0.5076], ["Sr", 0.4912, 0.302, 0.7607], ["Al", 0.2364, 0.4892, 0.906], ["Sr", 0.7904, 0.8224, 0.678], ["Sr", 0.746, 0.6371, 0.4901], ["O", 0.4249, 0.1371, 0.9528], ["O", 0.4369, 0.2132, 0.8196], ["Sr", 0.2186, 0.8743, 0.7448], ["O", 0.6252, 0.633, 0.4059], ["O", 0.3432, 0.7503, 0.584], ["O", 0.3839, 0.8642, 0.9828], ["O", 0.9848, 0.761, 0.6452], ["Al", 0.6853, 0.6962, 0.9316], ["O", 0.2071, 0.6371, 0.4992], ["O", 0.1847, 0.4422, 0.7885], ["O", 0.9893, 0.9692, 0.4311], ["O", 0.7548, 0.0045, 0.5763], ["Sr", 0.9706, 0.5337, 0.7707], ["O", 0.0839, 0.812, 0.8866]]}, "structure_after_r2scan": {"lattice_angstrom": [[10.99, 0.0, 0.0], [0.0, 10.99, 0.0], [0.0, 0.0, 35.51]], "sites_fractional": [["Si", 0.0183, 0.02, 0.3888], ["Si", 0.2363, 0.2263, 0.3852], ["Si", 0.0124, 0.5228, 0.39], ["Si", 0.2219, 0.7386, 0.3867], ["Si", 0.5107, 0.0151, 0.3839], ["Si", 0.7243, 0.2197, 0.3861], ["Si", 0.5109, 0.5319, 0.3916], ["Si", 0.73, 0.7287, 0.3914], ["Ge", 0.1196, 0.3749, 0.3518], ["Si", 0.3737, 0.1248, 0.3458], ["Ge", 0.1138, 0.8748, 0.3479], ["Si", 0.3752, 0.6348, 0.3507], ["Ge", 0.615, 0.377, 0.3536], ["Si", 0.8755, 0.1259, 0.3493], ["Ge", 0.6244, 0.8686, 0.3499], ["Si", 0.8715, 0.6267, 0.3511], ["Si", 0.9982, 0.2502, 0.3102], ["Ge", 0.2484, 0.9968, 0.3085], ["Si", 0.9929, 0.747, 0.3095], ["Ge", 0.2517, 0.5014, 0.3113], ["Si", 0.4991, 0.2525, 0.3097], ["Ge", 0.7525, 0.9979, 0.3098], ["Si", 0.4984, 0.7497, 0.3095], ["Ge", 0.7483, 0.4976, 0.3114], ["Si", 0.1236, 0.1264, 0.2708], ["Si", 0.3764, 0.3736, 0.2708], ["Si", 0.1236, 0.6264, 0.2708], ["Si", 0.3764, 0.8736, 0.2708], ["Si", 0.6236, 0.1264, 0.2708], ["Si", 0.8764, 0.3736, 0.2708], ["Si", 0.6236, 0.6264, 0.2708], ["Si", 0.8764, 0.8736, 0.2708], ["Si", 0.9986, 0.0014, 0.233], ["Si", 0.2514, 0.2486, 0.233], ["Si", 0.9986, 0.5014, 0.233], ["Si", 0.2514, 0.7486, 0.233], ["Si", 0.4986, 0.0014, 0.233], ["Si", 0.7514, 0.2486, 0.233], ["Si", 0.4986, 0.5014, 0.233], ["Si", 0.7514, 0.7486, 0.233], ["Ge", 0.1236, 0.3736, 0.1943], ["Si", 0.3764, 0.1264, 0.1943], ["Ge", 0.1236, 0.8736, 0.1943], ["Si", 0.3764, 0.6264, 0.1943], ["Ge", 0.6236, 0.3736, 0.1943], ["Si", 0.8764, 0.1264, 0.1943], ["Ge", 0.6236, 0.8736, 0.1943], ["Si", 0.8764, 0.6264, 0.1943], ["Si", 0.9986, 0.2486, 0.1547], ["Ge", 0.2514, 0.0014, 0.1547], ["Si", 0.9986, 0.7486, 0.1547], ["Ge", 0.2514, 0.5014, 0.1547], ["Si", 0.4986, 0.2486, 0.1547], ["Ge", 0.7514, 0.0014, 0.1547], ["Si", 0.4986, 0.7486, 0.1547], ["Ge", 0.7514, 0.5014, 0.1547], ["Si", 0.1236, 0.1264, 0.1161], ["Si", 0.3764, 0.3736, 0.1161], ["Si", 0.1236, 0.6264, 0.1161], ["Si", 0.3764, 0.8736, 0.1161], ["Si", 0.6236, 0.1264, 0.1161], ["Si", 0.8764, 0.3736, 0.1161], ["Si", 0.6236, 0.6264, 0.1161], ["Si", 0.8764, 0.8736, 0.1161], ["Si", 0.0025, 0.0022, 0.0789], ["Si", 0.2509, 0.2474, 0.0752], ["Si", 0.0008, 0.4993, 0.0764], ["Si", 0.2554, 0.7431, 0.0786], ["Si", 0.4964, 0.0043, 0.0778], ["Si", 0.7447, 0.2565, 0.0782], ["Si", 0.5061, 0.4964, 0.0777], ["Si", 0.7508, 0.7465, 0.078], ["Ge", 0.1166, 0.3684, 0.0336], ["Si", 0.383, 0.1283, 0.0355], ["Ge", 0.1261, 0.8673, 0.0425], ["Si", 0.3848, 0.6223, 0.0391], ["Ge", 0.6081, 0.3603, 0.0346], ["Si", 0.8775, 0.1346, 0.0432], ["Ge", 0.6205, 0.8736, 0.0407], ["Si", 0.8777, 0.6265, 0.0386], ["Si", 0.9588, 0.2616, 0.9959], ["Ge", 0.262, 0.9747, 0.0006], ["Si", 0.9845, 0.7718, 0.0032], ["Ge", 0.2747, 0.4836, 0.9982], ["Si", 0.4717, 0.2428, 0.9818], ["Ge", 0.7682, 0.9938, 0.0059], ["Si", 0.484, 0.7685, 0.0008], ["Ge", 0.759, 0.4892, 0.9996], ["O", 0.6727, 0.084, 0.8787], ["O", 0.0729, 0.9427, 0.5736], ["O", 0.3636, 0.456, 0.6397], ["O", 0.5796, 0.2989, 0.9552], ["Sr", 0.2419, 0.6414, 0.6326], ["Sr", 0.4476, 0.7268, 0.8419], ["O", 0.2301, 0.2511, 0.5688], ["O", 0.8621, 0.3682, 0.9824], ["O", 0.7899, 0.7966, 0.9201], ["O", 0.1075, 0.3084, 0.5017], ["O", 0.3226, 0.5904, 0.8793], ["Sr", 0.0117, 0.1406, 0.5521], ["Sr", 0.133, 0.2572, 0.7456], ["O", 0.508, 0.2407, 0.6532], ["Sr", 0.7197, 0.165, 0.6258], ["Sr", 0.288, 0.5454, 0.7375], ["O", 0.407, 0.9177, 0.8721], ["Sr", 0.724, 0.2203, 0.8234], ["Sr", 0.8517, 0.8125, 0.7665], ["Sr", 0.0179, 0.7361, 0.4557], ["O", 0.3608, 0.3505, 0.9809], ["O", 0.1252, 0.6491, 0.7039], ["O", 0.6656, 0.1769, 0.7545], ["O", 0.3074, 0.3457, 0.8966], ["Sr", 0.5617, 0.8383, 0.5708], ["Sr", 0.5094, 0.481, 0.9227], ["Sr", 0.7596, 0.239, 0.9262], ["Al", 0.0137, 0.8271, 0.8421], ["O", 0.0883, 0.8965, 0.8016], ["O", 0.6204, 0.1124, 0.3952], ["O", 0.6929, 0.924, 0.7286], ["O", 0.8371, 0.1164, 0.5079], ["Sr", 0.7008, 0.5343, 0.8368], ["Sr", 0.5075, 0.3027, 0.4659], ["O", 0.0814, 0.466, 0.8962], ["O", 0.2439, 0.8021, 0.4273], ["O", 0.9897, 0.1902, 0.9569], ["Sr", 0.2117, 0.2135, 0.9455], ["O", 0.3553, 0.3939, 0.5085], ["Sr", 0.1751, 0.315, 0.6304], ["Sr", 0.2567, 0.9669, 0.6081], ["Al", 0.991, 0.0322, 0.8058], ["O", 0.6416, 0.7714, 0.8032], ["O", 0.9983, 0.8847, 0.7108], ["O", 0.8093, 0.119, 0.6896], ["O", 0.683, 0.7404, 0.6207], ["O", 0.8736, 0.046, 0.7725], ["O", 0.4356, 0.0316, 0.5716], ["O", 0.3523, 0.912, 0.5013], ["Sr", 0.4844, 0.1991, 0.8844], ["O", 0.7933, 0.4042, 0.6406], ["Sr", 0.2655, 0.0322, 0.4491], ["Sr", 0.7616, 0.0101, 0.452], ["Sr", 0.1997, 0.8059, 0.5336], ["O", 0.8616, 0.3942, 0.8151], ["O", 0.9747, 0.3808, 0.72], ["Al", 0.0763, 0.7866, 0.6805], ["O", 0.0885, 0.1556, 0.8092], ["O", 0.9237, 0.6944, 0.5184], ["Al", 0.9051, 0.3766, 0.6057], ["O", 0.2184, 0.846, 0.6661], ["Sr", 0.2834, 0.0455, 0.8232], ["Sr", 0.3734, 0.0973, 0.6893], ["Sr", 0.4487, 0.7739, 0.4576], ["O", 0.7334, 0.5531, 0.9524], ["O", 0.9176, 0.7086, 0.827], ["Sr", 0.2518, 0.7845, 0.924], ["Sr", 0.4512, 0.2634, 0.5841], ["Al", 0.434, 0.033, 0.5218], ["O", 0.6283, 0.364, 0.8741], ["Sr", 0.7276, 0.8753, 0.8588], ["O", 0.9496, 0.2229, 0.613], ["O", 0.8889, 0.884, 0.9944], ["O", 0.1312, 0.1199, 0.3966], ["Sr", 0.8905, 0.3157, 0.4759], ["Sr", 0.2273, 0.4628, 0.454], ["Sr", 0.0429, 0.5149, 0.5384], ["Sr", 0.999, 0.0501, 0.6592], ["O", 0.5472, 0.4598, 0.6995], ["O", 0.3007, 0.2586, 0.4248], ["Al", 0.2544, 0.2762, 0.5203], ["O", 0.7815, 0.777, 0.4317], ["O", 0.2633, 0.5492, 0.952], ["Sr", 0.5883, 0.6253, 0.7479], ["Sr", 0.8877, 0.8121, 0.5789], ["Sr", 0.9597, 0.9503, 0.9316], ["Al", 0.7653, 0.0668, 0.7348], ["O", 0.5255, 0.4798, 0.7926], ["O", 0.6087, 0.6583, 0.8886], ["O", 0.3886, 0.7373, 0.7609], ["O", 0.5805, 0.454, 0.5707], ["O", 0.3306, 0.3191, 0.7096], ["Sr", 0.6156, 0.5375, 0.6308], ["Sr", 0.9472, 0.5438, 0.674], ["Sr", 0.5462, 0.9615, 0.9318], ["O", 0.3381, 0.0397, 0.7535], ["Sr", 0.0534, 0.3487, 0.8408], ["O", 0.6606, 0.2252, 0.5596], ["Sr", 0.9542, 0.6324, 0.9112], ["O", 0.853, 0.3979, 0.5586], ["O", 0.1965, 0.1216, 0.6571], ["Sr", 0.7609, 0.3359, 0.7079], ["O", 0.7336, 0.0449, 0.9604], ["O", 0.691, 0.405, 0.4973], ["O", 0.4616, 0.9673, 0.4238], ["O", 0.5544, 0.7311, 0.9617], ["O", 0.1882, 0.9919, 0.9563], ["O", 0.4471, 0.4972, 0.4311], ["Sr", 0.3567, 0.4236, 0.8311], ["Al", 0.711, 0.0887, 0.5377], ["Sr", 0.4219, 0.5725, 0.539], ["O", 0.8072, 0.6353, 0.7245], ["O", 0.127, 0.623, 0.3983], ["O", 0.3507, 0.1565, 0.5027], ["O", 0.0453, 0.7364, 0.9635], ["O", 0.9733, 0.4946, 0.4334], ["O", 0.9265, 0.9694, 0.8477], ["O", 0.0345, 0.4755, 0.6107], ["Al", 0.4388, 0.3707, 0.6752], ["O", 0.7714, 0.238, 0.4284], ["Al", 0.6959, 0.3773, 0.546], ["O", 0.5626, 0.7113, 0.5124], ["Sr", 0.5257, 0.9241, 0.7696], ["O", 0.5915, 0.0353, 0.5077], ["Sr", 0.4798, 0.2812, 0.7616], ["Al", 0.2338, 0.4872, 0.9059], ["Sr", 0.7801, 0.809, 0.6762], ["Sr", 0.7339, 0.6231, 0.4868], ["O", 0.422, 0.1352, 0.9521], ["O", 0.4148, 0.2141, 0.8211], ["Sr", 0.2134, 0.8616, 0.7438], ["O", 0.6212, 0.6299, 0.4044], ["O", 0.3349, 0.7374, 0.5821], ["O", 0.3803, 0.8629, 0.9831], ["O", 0.9755, 0.7552, 0.6435], ["Al", 0.6799, 0.6915, 0.9317], ["O", 0.1891, 0.6243, 0.4987], ["O", 0.1762, 0.4357, 0.7865], ["O", 0.9817, 0.967, 0.4297], ["O", 0.7478, 0.9929, 0.5763], ["Sr", 0.965, 0.5271, 0.7704], ["O", 0.0768, 0.805, 0.886]]}, "definitions": "The barrier for holes is the channel's valence edge less the insulator's, and that for electrons is the insulator's conduction edge less the channel's. By our own rule, the glass's valence edge passes over one filled level for every 20 anions, which in oxides usually puts it 0.2 to 0.7 eV under the highest, and with nitrogen can put it further. Its conduction edge passes over up to as many empty levels that are spread over fewer than ten atoms.", "run_times": ["r²SCAN and HSE06 on the channel's crystal in our DFT code (8 atoms): 120 s on 16 vCPUs (Intel Xeon).", "melt, quench and vibrations of the glass with PET-MAD, 6 runs (105 atoms): 1,555 to 2,218 s each on 4 vCPUs (AMD EPYC).", "r²SCAN relaxation of the glass in our DFT code, 6 runs (105 atoms): 125 to 516 s each on 16 vCPUs (AMD EPYC, Intel Xeon).", "levels of the glass in our DFT code, once with HSE06 and twice with dielectric-dependent PBE0, 6 runs (105 atoms): 268 to 539 s each on 16 vCPUs (AMD EPYC, Intel Xeon).", "melt and quench of the insulator on the channel with PET-MAD, 10 runs (230 atoms): 908 to 1,190 s each on 16 vCPUs (AMD EPYC, Intel Xeon).", "r²SCAN relaxation of the stack in our DFT code, 10 runs (230 atoms): 244 to 304 s each on 16 vCPUs (AMD EPYC, Intel Xeon)."]}